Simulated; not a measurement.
{"formula": "YFeRhGe2", "space_group": "I-4m2", "property": "electric field gradients and quadrupole couplings", "method": {"name": "r²SCAN", "program": "dft", "known_error": "In our tests on 74 crystals, none a known magnet or with a U, 83 quadrupole couplings lay typically 10% from the measured ones, but small ones can be far off, and in four salts with nearly degenerate d orbitals Fe's Mössbauer splittings were mostly 1.6 to 3 times too large."}, "notes": ["The gradients are for atoms at rest. Vzz is the tensor's principal value of largest size. A coupling is the size of eQVzz/h, for the isotope's tabulated quadrupole moment Q (Stone, IAEA, INDC(NDS)-0833, 2021).", "The gradients are those of the magnetic state, whose order, uneven filling of the orbitals or slight distortion can give a site a gradient or an asymmetry that the structure's symmetry forbids. Where it makes a site's atoms differ, the largest is given. An NQR line leaves out the hyperfine field of that order, which would split it.", "The remaining notes are on the crystal's structure and ground state.", "r²SCAN puts the magnetic metals Cr, Fe and Co too low in energy beside many of their compounds, so one that has been made can seem unstable, most of all where that element is among its competing phases.", "r²SCAN can give a metal moments that are too large, or that the real one lacks, and can choose the wrong order."], "caution": "Some of these results are doubtful; see the notes after them.", "structure": {"cell": {"a": 4.051, "c": 10.496}, "sites": [["Y", "2a", 0, 0, 0], ["Fe", "2c", 0, 0.5, 0.25], ["Rh", "2d", 0, 0.5, 0.75], ["Ge", "4e", 0, 0, 0.3807]], "relaxed_in": "r²SCAN", "starting_structure": "a calculated one from the Open Quantum Materials Database"}, "values": {"sites": {"Y": {"Vzz_1e21_V_per_m2": -2.86, "asymmetry": 0.31}, "Fe": {"Vzz_1e21_V_per_m2": 1.68, "asymmetry": 0.23}, "Rh": {"Vzz_1e21_V_per_m2": -1.63, "asymmetry": 0.92}, "Ge": {"Vzz_1e21_V_per_m2": 5.97, "asymmetry": 0.44, "Vzz_axis": "along c (towards a neighbouring Ge)", "isotope": "73Ge", "quadrupole_coupling_size_MHz": 28.3, "highest_NQR_line_MHz": 4.64}}}, "ground_state": {"method": "r²SCAN", "program": "dft", "energy_above_hull_meV_per_atom": 48, "magnetic_order": "antiferromagnetic"}, "notes_on_the_results": {"notes": ["By Löwdin's projections, Ge's p orbital along the axis of Vzz holds 0.95 electrons, and the two across it 1.12 each on average. These counts move charge from anions to cations, so they compare only between sites with like neighbours, and to about 0.03 electron. In our tests an imbalance of under 0.2 electron followed the gradient poorly.", "At Y, Fe and Rh, a coarser mesh of k-points may change the gradient by up to a quarter, or by 0.04 × 10²¹ V/m² where it is small.", "Where the asymmetry is near 1, Vzz's sign and axis say little.", "The remaining notes are on the crystal's structure and ground state.", "In its magnetic order, a distortion strains the crystal by up to 1.0%, which is averaged out in the structure that is given."]}, "run_times": {"this_property": ["r²SCAN single point with electric field gradients, 2 runs (10 atoms, spin-polarised): 2.2 min (1,152 k-points) and 3.4 min (2,376 k-points) on 16 vCPUs (AMD EPYC).", "r²SCAN single point (10 atoms, 576 k-points, spin-polarised): 90 s on 16 vCPUs (AMD EPYC).", "Together these used 1.9 vCPU-hours."]}}